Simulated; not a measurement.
{"formula": "CaPdO(AsO4)", "space_group": "P-1", "property": "band gap", "method": {"name": "HSE06, without phonons or spin–orbit coupling", "program": "dft", "known_error": "In our one test on a magnet of a 4d or 5d metal HSE06's gap was about 2 eV wider than the measured one, and in 44 magnetic insulators of 3d metals it missed by 0.7 eV on average."}, "notes": ["Whether the gap is direct is judged in the zone of the magnetic cell, which is twice as large as the crystal's primitive cell and folds its bands.", "The remaining notes are on the crystal's structure and ground state.", "r²SCAN can choose the wrong magnetic order, or give one to a crystal that really has none."], "caution": "Some of these results are doubtful; see the notes after them.", "structure": {"cell": {"a": 5.689, "b": 6.053, "c": 6.91, "alpha": 107.83, "beta": 98.16, "gamma": 111.4}, "sites": [["Ca", "2i", 0.3478, 0.6977, 0.2328], ["Pd", "1a", 0, 0, 0], ["Pd", "1b", 0, 0, 0.5], ["As", "2i", 0.3314, 0.6587, 0.7406], ["O", "2i", 0.0714, 0.9017, 0.2376], ["O", "2i", 0.0823, 0.6474, 0.8536], ["O", "2i", 0.2946, 0.3635, 0.5848], ["O", "2i", 0.3736, 0.8493, 0.6065], ["O", "2i", 0.4023, 0.2488, 0.0488]], "relaxed_in": "r²SCAN", "starting_structure": "a calculated one from the Alexandria database"}, "values": {"band_gap_eV": 1.19, "gap_type": "direct", "least_direct_gap_eV": 1.19, "sizes_of_the_largest_moments_within_atomic_spheres_μB": {"Pd": 0.66, "O": 0.25}}, "ground_state": {"method": "r²SCAN", "program": "dft", "energy_above_hull_meV_per_atom": 79, "band_gap_eV": 0.15, "magnetic_order": "antiferromagnetic"}, "notes_on_the_results": {"notes": ["HSE06 can hold up moments and open a false gap in a compound of a 4d or 5d metal that is really a metal, as many ruthenates and molybdates are.", "The remaining notes are on the crystal's structure and ground state.", "The crystal's relaxation began in space group C2/c with 16 atoms in the primitive cell, and didn't keep that symmetry.", "Against the structure on which the magnetic orders were first compared, the lowest one's relaxation strains the crystal by up to 5.8% and shifts atoms by up to 0.29 Å."]}, "run_times": {"this_property": ["HSE06 single point with band energies, 2 runs (32 atoms, 18 k-points, spin-polarised): 91 s (bands at 9 k-points) and 97 s (bands at 14 k-points) on 16 vCPUs (AMD EPYC)."]}}